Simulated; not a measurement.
{"formula": "C9H13Cl2CoNS2", "space_group": "P-1", "property": "electric field gradients and quadrupole couplings", "method": {"name": "r²SCAN+rVV10", "program": "dft", "known_error": "In our tests on 74 crystals, none a known magnet or with a U, 83 quadrupole couplings lay typically 10% from the measured ones, but small ones can be far off, and in four salts with nearly degenerate d orbitals Fe's Mössbauer splittings were mostly 1.6 to 3 times too large."}, "notes": ["The gradients are for atoms at rest. Vzz is the tensor's principal value of largest size. A coupling is the size of eQVzz/h, for the isotope's tabulated quadrupole moment Q (Stone, IAEA, INDC(NDS)-0833, 2021). A site's number counts its element's sites in the structure's order.", "The gradients are those of the magnetic state, whose order, uneven filling of the orbitals or slight distortion can give a site a gradient or an asymmetry that the structure's symmetry forbids. Where it makes a site's atoms differ, the largest is given. An NQR line leaves out the hyperfine field of that order, which would split it.", "Our tests had no ²H, and no ¹⁴N in a molecule. Where water or a CH₃, NH₃ or NH₄ group turns, a measured coupling is an average, and can be far smaller.", "The remaining notes are on the crystal's structure and ground state.", "Without a U, the gap in r²SCAN+rVV10 of a compound with moments on an open d shell can be several times too narrow.", "r²SCAN+rVV10 can choose the wrong magnetic order, or give one to a crystal that really has none."], "caution": "Some of these results are doubtful; see the notes after them.", "structure": {"cell": {"a": 7.387, "b": 8.49, "c": 10.453, "alpha": 80.78, "beta": 83.24, "gamma": 69.13}, "sites": [["N", "2i", 0.04, 0.3161, 0.2376], ["H", "2i", 0.0781, 0.2619, 0.7683], ["H", "2i", 0.116, 0.5275, 0.525], ["H", "2i", 0.1729, 0.692, 0.0476], ["H", "2i", 0.1915, 0.0944, 0.0276], ["H", "2i", 0.2994, 0.3782, 0.6193], ["H", "2i", 0.3445, 0.3953, -0.0073], ["H", "2i", 0.4201, 0.0943, 0.0648], ["H", "2i", 0.4205, 0.5801, 0.8025], ["H", "2i", 0.4216, 0.0826, 0.3521], ["H", "2i", 0.403, 0.0799, 0.7302], ["H", "2i", 0.4134, 0.3549, 0.3096], ["H", "2i", 0.4234, 0.5614, 0.3086], ["H", "2i", 0.4626, 0.8685, 0.4151], ["Co", "2i", 0.0418, 0.8888, 0.6665], ["C", "2i", 0.0054, 0.3879, 0.7965], ["C", "2i", 0.0491, 0.5263, 0.7296], ["C", "2i", 0.137, 0.5856, 0.1017], ["C", "2i", 0.1776, 0.2895, 0.1396], ["C", "2i", 0.1923, 0.5061, 0.6131], ["C", "2i", 0.2307, 0.4222, 0.0702], ["C", "2i", 0.2707, 0.113, 0.1029], ["C", "2i", 0.4581, 0.9553, 0.326], ["C", "2i", 0.4916, 0.5699, 0.7053], ["S", "2i", 0.2714, 0.9454, 0.234], ["S", "2i", 0.3154, 0.6592, 0.5845], ["Cl", "2i", 0.0976, 0.1315, 0.5369], ["Cl", "2i", 0.185, 0.9097, 0.8503]], "relaxed_in": "r²SCAN+rVV10", "starting_structure": "a measured one from the Crystallography Open Database"}, "values": {"sites": {"N": {"Vzz_1e21_V_per_m2": -6.6, "asymmetry": 0.06, "isotope": "14N", "quadrupole_coupling_size_MHz": 3.26, "highest_NQR_line_MHz": 2.5}, "H1": {"Vzz_1e21_V_per_m2": 2.76, "asymmetry": 0.07, "isotope": "2H", "quadrupole_coupling_size_MHz": 0.191, "highest_NQR_line_MHz": 0.146}, "H2": {"Vzz_1e21_V_per_m2": 2.73, "asymmetry": 0.05, "isotope": "2H", "quadrupole_coupling_size_MHz": 0.189, "highest_NQR_line_MHz": 0.144}, "H3": {"Vzz_1e21_V_per_m2": 2.68, "asymmetry": 0.04, "isotope": "2H", "quadrupole_coupling_size_MHz": 0.185, "highest_NQR_line_MHz": 0.141}, "H4": {"Vzz_1e21_V_per_m2": 2.56, "asymmetry": 0.05, "isotope": "2H", "quadrupole_coupling_size_MHz": 0.177, "highest_NQR_line_MHz": 0.135}, "H5": {"Vzz_1e21_V_per_m2": 2.76, "asymmetry": 0.04, "isotope": "2H", "quadrupole_coupling_size_MHz": 0.191, "highest_NQR_line_MHz": 0.145}, "H6": {"Vzz_1e21_V_per_m2": 2.87, "asymmetry": 0.07, "isotope": "2H", "quadrupole_coupling_size_MHz": 0.198, "highest_NQR_line_MHz": 0.152}, "H7": {"Vzz_1e21_V_per_m2": 2.71, "asymmetry": 0.06, "isotope": "2H", "quadrupole_coupling_size_MHz": 0.187, "highest_NQR_line_MHz": 0.143}, "H8": {"Vzz_1e21_V_per_m2": 2.8, "asymmetry": 0.04, "isotope": "2H", "quadrupole_coupling_size_MHz": 0.194, "highest_NQR_line_MHz": 0.147}, "H9": {"Vzz_1e21_V_per_m2": 2.85, "asymmetry": 0.05, "isotope": "2H", "quadrupole_coupling_size_MHz": 0.197, "highest_NQR_line_MHz": 0.15}, "H10": {"Vzz_1e21_V_per_m2": 2.77, "asymmetry": 0.03, "isotope": "2H", "quadrupole_coupling_size_MHz": 0.192, "highest_NQR_line_MHz": 0.145}, "H11": {"Vzz_1e21_V_per_m2": 2.84, "asymmetry": 0.05, "isotope": "2H", "quadrupole_coupling_size_MHz": 0.196, "highest_NQR_line_MHz": 0.149}, "H12": {"Vzz_1e21_V_per_m2": 2.76, "asymmetry": 0.03, "isotope": "2H", "quadrupole_coupling_size_MHz": 0.191, "highest_NQR_line_MHz": 0.144}, "H13": {"Vzz_1e21_V_per_m2": 2.85, "asymmetry": 0.03, "isotope": "2H", "quadrupole_coupling_size_MHz": 0.197, "highest_NQR_line_MHz": 0.149}, "Co": {"Vzz_1e21_V_per_m2": -11.1, "asymmetry": 0.85, "isotope": "59Co", "quadrupole_coupling_size_MHz": 113, "highest_NQR_line_MHz": 22.3}, "C1": {"Vzz_1e21_V_per_m2": 2.96, "asymmetry": 0.2}, "C2": {"Vzz_1e21_V_per_m2": 2.61, "asymmetry": 0.81}, "C3": {"Vzz_1e21_V_per_m2": 4.24, "asymmetry": 0.1}, "C4": {"Vzz_1e21_V_per_m2": 2.77, "asymmetry": 0.74}, "C5": {"Vzz_1e21_V_per_m2": 2.38, "asymmetry": 0.41}, "C6": {"Vzz_1e21_V_per_m2": 2.53, "asymmetry": 0.23}, "C7": {"Vzz_1e21_V_per_m2": 2.45, "asymmetry": 0.52}, "C8": {"Vzz_1e21_V_per_m2": 2.79, "asymmetry": 0.16}, "C9": {"Vzz_1e21_V_per_m2": 2.62, "asymmetry": 0.16}, "S1": {"Vzz_1e21_V_per_m2": -22.1, "asymmetry": 0.71, "isotope": "33S", "quadrupole_coupling_size_MHz": 37.1, "highest_NQR_line_MHz": 20.1}, "S2": {"Vzz_1e21_V_per_m2": -22.6, "asymmetry": 0.68, "isotope": "33S", "quadrupole_coupling_size_MHz": 37.9, "highest_NQR_line_MHz": 20.4}, "Cl1": {"Vzz_1e21_V_per_m2": -7.32, "asymmetry": 0.55, "Vzz_axis": "at 88° to its shortest bond (to Co)", "isotope": "35Cl", "quadrupole_coupling_size_MHz": 14.5, "highest_NQR_line_MHz": 7.59}, "Cl2": {"Vzz_1e21_V_per_m2": 8.5, "asymmetry": 0.22, "Vzz_axis": "towards a neighbouring Co", "isotope": "35Cl", "quadrupole_coupling_size_MHz": 16.8, "highest_NQR_line_MHz": 8.47}}}, "ground_state": {"method": "r²SCAN+rVV10", "program": "dft", "energy_above_hull_meV_per_atom": 144, "magnetic_order": "antiferromagnetic"}, "notes_on_the_results": {"notes": ["By Löwdin's projections, Cl1's p orbital along the axis of Vzz holds 1.95 electrons, and the two across it 1.85 each on average; Cl2's p orbital along the axis of Vzz holds 1.81 electrons, and the two across it 1.93 each on average. These counts move charge from anions to cations, so they compare only between sites with like neighbours, and to about 0.03 electron. In our tests an imbalance of under 0.2 electron followed the gradient poorly.", "Where the asymmetry is near 1, Vzz's sign and axis say little."]}, "run_times": {"this_property": ["r²SCAN+rVV10 single point with electric field gradients (56 atoms, 60 k-points, spin-polarised): 12 min on 16 vCPUs (AMD EPYC).", "r²SCAN+rVV10 single point (56 atoms, 60 k-points, spin-polarised): 14 min on 16 vCPUs (AMD EPYC).", "Together these used 6.9 vCPU-hours."]}}